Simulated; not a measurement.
{"formula": "WGa12Al6", "space_group": "R-3", "property": "relaxed structure and formation energy", "method": {"name": "r²SCAN", "program": "dft", "known_error": "On alloys and other crystals with few anions or none in our tests, it missed measured formation enthalpies by 0.05 eV per atom and volumes by 1.5% on average. Its competing phases and elements may have used any of our builds. Put on one zero, their energies agreed within 0.13 meV per atom in nine of ten, but about one magnetic run in fifty ended in another state."}, "notes": ["The values with spin–orbit coupling rest on a further run, with no atom moved. All the others leave it out.", "The hull is built from a list of measured and predicted phases of these elements, in the same method. Most of those were relaxed by a learned potential and then loosely by DFT, which in a few left the potential's cell as it was.", "In our tests the cohesive energies of 22 transition metals missed by 0.4 eV per atom on average, and a compound carries its elements' errors in proportion.", "The states at the Fermi level are averaged over about 0.1 eV.", "A label such as Ga1 counts that element's sites, in the structure's order.", "The formation energy is relative to bcc W, α-Ga and fcc Al.", "Our list of phases has no other structure of this formula, so none was compared."], "structure": {"cell": {"a": 8.906, "c": 14.651}, "sites": [["W", "3a", 0, 0, 0], ["Ga", "18f", 0.018, 0.1835, 0.8436], ["Ga", "18f", 0.1043, 0.5418, 0.0892], ["Al", "18f", 0.0209, 0.4874, 0.3459]], "relaxed_in": "r²SCAN", "before_relaxation": {"source": "a calculated one from the Alexandria database", "space_group": "R-3", "cell": {"a": 8.996, "c": 14.8}, "sites": [["W", "3a", 0, 0, 0], ["Ga", "18f", 0.0152, 0.1833, 0.8428], ["Ga", "18f", 0.1042, 0.5474, 0.0882], ["Al", "18f", 0.0209, 0.4965, 0.3461]]}}, "values": {"formation_energy_eV_per_atom": 0.066, "energy_above_hull_meV_per_atom": 122, "cohesive_energy_eV_per_atom": 3.28, "band_gap_eV": 0.0, "states_at_fermi_level_per_eV_per_atom": 0.33, "unenhanced_sommerfeld_coefficient_mJ_per_K2_per_mol_of_atoms": 0.77, "density_g_per_cm3": 5.85, "volume_Å3_per_atom": 17.66, "magnetic_order": "none", "formation_energy_with_spin_orbit_eV_per_atom": 0.069, "band_gap_with_spin_orbit_eV": 0.0, "states_at_fermi_level_with_spin_orbit_per_eV_per_atom": 0.33, "dimensions_of_bonding": 3, "is_polar": false, "nearest_neighbours_Å": {"Ga–Al": 2.58, "Ga–Ga": 2.59, "W–Al": 2.75}, "neighbours": {"W": "6 Al at 2.75 Å and 6 Ga at 2.77 Å [cuboctahedron]", "Ga1": "5 Ga (4 at 2.59 to 2.70 and 1 at 3.29 Å), 3 Al (1 at 2.63, 1 at 2.64 and 1 at 2.95 Å) and 1 W at 2.77 Å", "Ga2": "3 Al (1 at 2.58, 1 at 2.68 and 1 at 2.97 Å) and 7 Ga at 2.59 to 3.29 Å", "Al": "6 Ga at 2.58 to 2.97 Å, 1 W at 2.75 Å and 2 Al at 2.76 Å"}, "lowest_mixture_of_other_formulas": [{"formula": "Ga", "share_of_atoms": 0.632}, {"formula": "WAl5", "space_group": "P6_322", "share_of_atoms": 0.316, "formation_energy_eV_per_atom": -0.18, "structure_is_from": "the Materials Project"}, {"formula": "Al", "share_of_atoms": 0.053}], "energy_above_that_mixture_meV_per_atom": 122}, "notes_on_the_results": {"notes": ["DFT reaches this structure both by itself and after a learned potential has taken the relaxation's first steps. No distortion of lower symmetry was looked for, except any that an order of spins or orbitals brings, so the crystal may be unstable against one.", "No moments survive from a start with parallel spins."]}, "run_times": {"relaxation_and_ground_state": ["The learned potential PET-MAD, first guess at the structure, which DFT may not use (19 atoms): 17 s on 4 vCPUs (AMD EPYC).", "r²SCAN single point, 3 runs (19 atoms): from 18 s (32 k-points, spin-polarised) to 31 s (108 k-points, light settings) on 4 vCPUs (Intel Xeon), summing to 68 s.", "r²SCAN single point, 2 runs (19 atoms): 23 s (7×7×7 k-mesh) and 26 s (108 k-points, spin-polarised, light settings) on 16 vCPUs (Intel Xeon).", "r²SCAN relaxation, 3 runs (19 atoms): from 9 s (50 k-points, 4 steps) to 28 s (162 k-points, 7 steps) on 16 vCPUs (Intel Xeon), summing to 58 s.", "r²SCAN single point with band energies (19 atoms, 162 k-points, bands at 134 k-points): 36 s on 16 vCPUs (Intel Xeon).", "r²SCAN single point with density of states (19 atoms, 4×4×4 k-mesh, 8×8×8 k-mesh for the density of states): 16 s on 16 vCPUs (Intel Xeon).", "r²SCAN+SOC single point with density of states (19 atoms, 4×4×4 k-mesh, 8×8×8 k-mesh for the density of states): 75 s on 16 vCPUs (Intel Xeon).", "Together these used 68 vCPU-minutes."]}}